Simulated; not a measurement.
{"formula": "Bi4MgO9", "space_group": "P2/c", "property": "phonon spectrum", "method": {"name": "harmonic phonons by finite displacements in r²SCAN", "program": "The DFT code for the forces and phonopy 4.13 for the interpolation, with our own scripts for the force constants and sums", "known_error": "In our tests of r²SCAN on insulators without moments, the highest optical frequency at Γ, without any longitudinal shift, was typically 1.3% from the measured one (91 crystals) and the entropy at 298 K 1.2% (62), with nine in ten within about 6 and 4%, but one soft polar mode was 30% too low."}, "notes": ["The force constants are from frozen waves at 8 distinct wavevectors, on a superlattice that is at least 11 Å across.", "The LO–TO splitting is from Born charges and ε∞ found by perturbation theory with r²SCAN.", "The sums over the modes are given whether or not the crystal survives to each temperature, and leave out anharmonicity and thermal expansion.", "An instability between the calculated wavevectors could be missed, as could a weak one to a uniform strain.", "The Debye temperature is that of a Debye spectrum with the same mean frequency, and can lie far from the usual one, which rests on the sound waves.", "The dispersion's lines are in the reciprocal axes of the conventional cell, and run from Γ up to the wave that doubles the primitive cell. A point with * is interpolated, which is least sure for the lowest branches, and can make a real mode imaginary. At ζ = 0 the longitudinal modes have their shift for that direction.", "Wavevectors q are in the reciprocal axes of the conventional cell.", "The vibrations are calculated without spin–orbit coupling, which can shift them with such heavy atoms.", "The remaining notes are on the crystal's structure and ground state.", "The gap in r²SCAN is typically 20 to 30% too narrow, by our tests."], "values": {"has_imaginary_modes": false, "highest_frequency_cm-1": 671, "optical_frequencies_at_gamma_cm-1": [53, 56, 60, 67, 71, 72, 78, 86, 86, 90, 90, 91, 96, 105, 116, 118, 127, 133, 136, 141, 142, 155, 159, 160, 163, 173, 175, 184, 186, 194, 202, 210, 221, 221, 227, 227, 241, 256, 264, 265, 286, 298, 299, 299, 311, 323, 325, 339, 349, 354, 359, 389, 390, 390, 400, 420, 428, 434, 443, 450, 452, 458, 461, 473, 477, 483, 488, 527, 529, 531, 539, 548, 576, 584, 584, 590, 604, 642, 654, 662, 671], "frequencies_at_zone_boundary_cm-1": {"q = (1/2, 1/2, 0)": [27, 55, 56, 61, 62, 63, 69, 73, 77, 79, 86, 91, 93, 94, 97, 104, 106, 113, 126, 128, 134, 139, 140, 141, 148, 151, 158, 162, 166, 169, 169, 185, 207, 217, 220, 221, 224, 236, 241, 250, 258, 262, 265, 275, 280, 293, 321, 324, 324, 327, 350, 377, 383, 388, 389, 401, 405, 407, 414, 416, 434, 436, 447, 455, 470, 485, 487, 489, 496, 498, 521, 522, 533, 534, 547, 573, 578, 597, 612, 617, 639, 649, 667, 668], "q = (1/2, 0, 0)": [33, 36, 38, 42, 56, 57, 59, 67, 74, 75, 76, 84, 93, 98, 98, 103, 107, 117, 120, 122, 129, 138, 143, 143, 143, 158, 165, 167, 173, 178, 179, 189, 207, 208, 212, 220, 225, 228, 240, 241, 268, 269, 271, 271, 302, 306, 308, 316, 320, 326, 337, 344, 347, 369, 383, 386, 397, 402, 418, 424, 428, 445, 452, 464, 468, 470, 473, 482, 483, 503, 521, 530, 536, 536, 568, 570, 585, 592, 621, 648, 648, 649, 661, 662], "q = (0, 0, 1/2)": [37, 37, 43, 43, 65, 65, 70, 70, 74, 74, 81, 81, 87, 87, 94, 94, 100, 100, 118, 118, 140, 140, 152, 152, 158, 158, 163, 163, 168, 168, 195, 195, 199, 199, 216, 216, 224, 224, 246, 246, 260, 260, 283, 283, 293, 293, 313, 313, 326, 326, 339, 339, 359, 359, 390, 390, 398, 398, 414, 414, 454, 454, 458, 458, 468, 468, 476, 476, 481, 481, 530, 530, 534, 534, 572, 572, 592, 592, 622, 622, 650, 650, 667, 667], "q = (0, 1/2, 0)": [38, 54, 58, 61, 63, 67, 69, 74, 78, 79, 83, 88, 89, 96, 101, 103, 105, 119, 120, 129, 133, 138, 148, 148, 148, 155, 157, 165, 166, 170, 173, 183, 194, 212, 221, 222, 232, 234, 241, 243, 252, 256, 259, 276, 279, 305, 311, 320, 330, 330, 362, 372, 379, 386, 393, 403, 407, 409, 416, 416, 437, 443, 459, 460, 469, 484, 487, 492, 500, 510, 515, 519, 530, 547, 551, 566, 575, 590, 606, 617, 638, 653, 659, 663], "q = (1/2, 0, 1/2)": [38, 38, 45, 45, 60, 60, 68, 68, 71, 71, 78, 78, 95, 95, 104, 104, 112, 112, 118, 118, 132, 132, 143, 143, 158, 158, 165, 165, 174, 174, 178, 178, 203, 203, 216, 216, 227, 227, 238, 238, 262, 262, 292, 292, 299, 299, 307, 307, 322, 322, 336, 336, 361, 361, 387, 387, 401, 401, 431, 431, 436, 436, 457, 457, 466, 466, 472, 472, 490, 490, 526, 526, 546, 546, 579, 579, 587, 587, 610, 610, 647, 647, 667, 667], "q = (1/2, 1/2, 1/2)": [44, 44, 54, 54, 62, 62, 67, 67, 70, 70, 87, 87, 94, 94, 105, 105, 121, 121, 121, 121, 133, 133, 138, 138, 152, 152, 162, 162, 165, 165, 173, 173, 214, 214, 220, 220, 234, 234, 234, 234, 255, 255, 270, 270, 285, 285, 320, 320, 329, 329, 368, 368, 387, 387, 393, 393, 409, 409, 414, 414, 438, 438, 460, 460, 471, 471, 495, 495, 498, 498, 519, 519, 539, 539, 554, 554, 590, 590, 614, 614, 645, 645, 661, 661], "q = (0, 1/2, 1/2)": [48, 48, 60, 60, 62, 62, 70, 70, 75, 75, 85, 85, 98, 98, 102, 102, 117, 117, 122, 122, 140, 140, 144, 144, 150, 150, 159, 159, 176, 176, 186, 186, 206, 206, 210, 210, 237, 237, 245, 245, 254, 254, 269, 269, 294, 294, 321, 321, 324, 324, 368, 368, 384, 384, 395, 395, 404, 404, 413, 413, 447, 447, 457, 457, 474, 474, 483, 483, 495, 495, 521, 521, 532, 532, 569, 569, 578, 578, 611, 611, 646, 646, 668, 668]}, "dispersion_cm-1": {"(ζ, 0, 0)": {"ζ = 0": [0, 0, 0, 53, 56, 60, 67, 71, 72, 78, 85, 86, 90, 90, 91, 96, 109, 116, 118, 127, 133, 136, 141, 146, 158, 159, 160, 163, 173, 176, 184, 186, 194, 201, 210, 221, 226, 227, 241, 248, 256, 264, 286, 298, 299, 299, 302, 317, 323, 325, 339, 350, 354, 359, 390, 390, 395, 400, 420, 428, 434, 443, 450, 458, 461, 461, 474, 477, 483, 488, 529, 531, 534, 548, 573, 584, 584, 590, 604, 642, 642, 655, 662, 671], "ζ = 1/4*": [21, 25, 44, 53, 55, 59, 60, 68, 73, 75, 80, 82, 83, 99, 99, 103, 105, 113, 115, 125, 134, 134, 145, 146, 155, 158, 163, 164, 171, 176, 179, 189, 199, 205, 215, 222, 224, 226, 238, 244, 262, 264, 285, 285, 294, 304, 305, 319, 321, 325, 339, 340, 356, 363, 386, 388, 397, 402, 416, 429, 429, 446, 454, 461, 463, 467, 471, 478, 488, 488, 527, 529, 536, 542, 571, 576, 589, 593, 606, 643, 645, 653, 662, 667], "ζ = 1/2": [33, 36, 38, 42, 56, 57, 59, 67, 74, 75, 76, 84, 93, 98, 98, 103, 107, 117, 120, 122, 129, 138, 143, 143, 143, 158, 165, 167, 173, 178, 179, 189, 207, 208, 212, 220, 225, 228, 240, 241, 268, 269, 271, 271, 302, 306, 308, 316, 320, 326, 337, 344, 347, 369, 383, 386, 397, 402, 418, 424, 428, 445, 452, 464, 468, 470, 473, 482, 483, 503, 521, 530, 536, 536, 568, 570, 585, 592, 621, 648, 648, 649, 661, 662]}, "(0, ζ, 0)": {"ζ = 0": [0, 0, 0, 53, 56, 60, 67, 72, 73, 84, 85, 86, 90, 91, 96, 105, 110, 116, 120, 127, 133, 136, 141, 142, 155, 159, 160, 163, 173, 175, 185, 186, 194, 202, 210, 221, 226, 227, 227, 244, 256, 264, 265, 286, 298, 299, 305, 311, 325, 338, 349, 354, 359, 387, 389, 390, 400, 412, 420, 428, 443, 448, 452, 458, 461, 473, 474, 477, 488, 526, 527, 529, 531, 539, 555, 576, 584, 584, 594, 613, 642, 654, 662, 671], "ζ = 1/4*": [29, 31, 49, 57, 59, 61, 71, 73, 75, 80, 82, 86, 86, 96, 96, 109, 114, 115, 117, 127, 131, 138, 142, 148, 150, 153, 163, 165, 167, 175, 177, 187, 198, 208, 209, 219, 227, 230, 234, 243, 262, 266, 269, 274, 287, 298, 306, 312, 327, 333, 359, 368, 380, 383, 388, 390, 404, 407, 418, 424, 439, 445, 451, 465, 471, 475, 480, 484, 487, 519, 520, 529, 533, 542, 552, 572, 575, 587, 603, 614, 640, 653, 661, 667], "ζ = 1/2": [38, 54, 58, 61, 63, 67, 69, 74, 78, 79, 83, 88, 89, 96, 101, 103, 105, 119, 120, 129, 133, 138, 148, 148, 148, 155, 157, 165, 166, 170, 173, 183, 194, 212, 221, 222, 232, 234, 241, 243, 252, 256, 259, 276, 279, 305, 311, 320, 330, 330, 362, 372, 379, 386, 393, 403, 407, 409, 416, 416, 437, 443, 459, 460, 469, 484, 487, 492, 500, 510, 515, 519, 530, 547, 551, 566, 575, 590, 606, 617, 638, 653, 659, 663]}, "(0, 0, ζ)": {"ζ = 0": [0, 0, 0, 53, 56, 60, 67, 71, 72, 78, 85, 87, 90, 90, 91, 96, 106, 116, 118, 127, 133, 136, 141, 148, 155, 159, 160, 163, 173, 184, 186, 187, 194, 201, 210, 221, 226, 227, 241, 256, 261, 264, 282, 286, 298, 299, 299, 315, 323, 325, 339, 352, 354, 359, 389, 390, 390, 400, 428, 434, 443, 444, 450, 455, 458, 461, 477, 483, 484, 488, 528, 529, 531, 548, 566, 584, 584, 590, 604, 638, 642, 656, 662, 671], "ζ = 1/4*": [21, 22, 39, 49, 54, 64, 68, 69, 71, 77, 81, 84, 86, 90, 96, 99, 104, 108, 110, 126, 135, 139, 147, 153, 156, 158, 160, 162, 170, 174, 189, 194, 196, 206, 212, 218, 221, 229, 241, 254, 261, 262, 283, 284, 294, 297, 306, 315, 324, 326, 338, 346, 357, 359, 389, 390, 393, 399, 420, 422, 448, 452, 457, 458, 460, 462, 476, 480, 481, 486, 529, 529, 531, 542, 568, 578, 586, 598, 606, 634, 645, 654, 663, 670], "ζ = 1/2": [37, 37, 43, 43, 65, 65, 70, 70, 74, 74, 81, 81, 87, 87, 94, 94, 100, 100, 118, 118, 140, 140, 152, 152, 158, 158, 163, 163, 168, 168, 195, 195, 199, 199, 216, 216, 224, 224, 246, 246, 260, 260, 283, 283, 293, 293, 313, 313, 326, 326, 339, 339, 359, 359, 390, 390, 398, 398, 414, 414, 454, 454, 458, 458, 468, 468, 476, 476, 481, 481, 530, 530, 534, 534, 572, 572, 592, 592, 622, 622, 650, 650, 667, 667]}}, "density_of_states": {"bin_width_cm-1": 40, "percent_of_modes": [2, 10, 10, 9, 7, 8, 6, 5, 4, 6, 5, 7, 4, 5, 4, 3, 5]}, "mean_frequency_cm-1": 299, "mean_frequency_by_element_cm-1": {"Bi": 128, "Mg": 240, "O": 381}, "debye_temperature_of_the_mean_frequency_K": 573, "widest_gap_cm-1": 0, "zero_point_energy_meV_per_atom": 55.5, "vibrational_free_energy_meV_per_atom": {"50 K": 55, "100 K": 52, "200 K": 39, "298 K": 18, "600 K": -86, "1000 K": -280}, "vibrational_entropy_J_per_K_mol_atoms": {"50 K": 2.8, "100 K": 7.9, "200 K": 17.2, "298 K": 24.7, "600 K": 40.2, "1000 K": 52.5}, "isochoric_heat_capacity_J_per_K_mol_atoms": {"50 K": 4.9, "100 K": 10.1, "200 K": 16.9, "298 K": 20.3, "600 K": 23.6, "1000 K": 24.4}, "isochoric_specific_heat_at_298_K_J_per_g_K": 0.283, "mean_on_site_force_constant_N_per_m": {"Bi": 318, "Mg": 103, "O": 163}, "rms_displacement_along_one_axis_at_298_K_Å": {"Bi": 0.08, "Mg": 0.116, "O": 0.108}, "rms_displacement_along_one_axis_at_0_K_Å": {"Bi": 0.03, "Mg": 0.062, "O": 0.062}, "rms_displacement_by_axis_at_298_K_Å": {"Bi": {"a": 0.08, "b": 0.083, "c": 0.072}, "Mg": {"a": 0.089, "b": 0.121, "c": 0.103}, "O": {"a": 0.112, "b": 0.092, "c": 0.103}}}, "structure": {"cell": {"a": 8.258, "b": 5.659, "c": 11.153, "beta": 130.19}, "sites": [["Bi", "4g", 0.2007, 0.1928, 0.0534], ["Bi", "4g", 0.3741, 0.2682, 0.8515], ["Mg", "2e", 0, 0.2687, 0.25], ["O", "2f", 0.5, 0.0618, 0.25], ["O", "4g", 0.1282, 0.1391, 0.6141], ["O", "4g", 0.1875, 0.3842, 0.2022], ["O", "4g", 0.2405, 0.0095, 0.4132], ["O", "4g", 0.2566, 0.4631, 0.9566]], "relaxed_in": "r²SCAN", "starting_structure": "a calculated one from the Materials Project"}, "ground_state": {"method": "r²SCAN", "program": "dft", "energy_above_hull_meV_per_atom": 68, "magnetic_order": "none"}, "notes_on_the_results": {"notes": ["The optical frequencies at Γ are without the shift of the longitudinal modes, which takes none above the highest.", "The zone's boundary is listed only where a wave doubles the cell. The softest mode there has 79% of its kinetic energy on Bi and 19% on O. O moves furthest.", "The spectrum has no gap wider than 6 cm⁻¹."]}, "run_times": {"this_property": ["r²SCAN single point, 195 runs: from 8 s (28 atoms, 64 k-points) to 2.6 min (56 atoms, 32 k-points) on 16 vCPUs, summing to 2.8 h.", "r²SCAN DFPT permittivity and Born charges with their ground state (28 atoms, 48 k-points, further k-points of its own for the field's response): 4 s on one H100 GPU.", "phonopy, phonon spectrum and thermal properties from given force constants (28 atoms): 22 s on 4 vCPUs (Intel Xeon).", "phonopy, phonon density of states from given force constants (28 atoms): 6 s on 4 vCPUs (Intel Xeon).", "phonopy, phonon dispersion from given force constants (28 atoms): 3 s on 4 vCPUs (Intel Xeon).", "Together these used 44 vCPU-hours and 4 s of an H100."]}}